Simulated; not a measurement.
{"formula": "GaNb4Se8", "space_group": "F-43m", "property": "Bader charges", "method": {"name": "r²SCAN, with Bader's analysis of the density", "program": "our DFT code", "known_error": "In our tests on over 100 crystals, our DFT code's and VASP's mean charges of an element differed by 0.01 e in the median, and by about 0.3 e at most, in perchlorates, where our DFT code's match a calculation with all the electrons."}, "notes": ["Sites are numbered by element in the order of the structure's list, and are given only where an element's atoms differ by 0.05 e or more.", "A Bader charge is not an oxidation state: in a salt it's usually smaller, and in an alloy it also counts how the atoms share the space.", "Our own script averages the atoms' charges, and gives any maximum of the density on a bond between two like atoms of a non-metal or metalloid to those atoms.", "Electrons between the atoms, as in an electride, count as an atom's unless the density has a maximum there."], "caution": "The crystal's structure or ground state is in some doubt; see the notes after the results.", "values": {"mean_charges_e": {"Ga": 1.08, "Nb": 1.45, "Se": -0.86}, "charges_of_unlike_sites_e": {"Se1": -0.9, "Se2": -0.82}, "mean_basin_volumes_Å3": {"Ga": 15.0, "Nb": 14.3, "Se": 27.1}}, "structure": {"cell": {"a": 10.492}, "sites": [["Ga", "4a", 0, 0, 0], ["Nb", "16e", 0.3973, 0.3973, 0.3973], ["Se", "16e", 0.134, 0.134, 0.134], ["Se", "16e", 0.6343, 0.6343, 0.6343]], "relaxed_in": "r²SCAN", "starting_structure": "a measured one from the Crystallography Open Database"}, "ground_state": {"method": "r²SCAN", "program": "our DFT code", "energy_above_hull_meV_per_atom": 10, "magnetic_order": "ferromagnetic", "kind_of_order_is_decided_in_this_method": false}, "notes_on_the_results": {"notes": ["The remaining notes are on the crystal's structure and ground state.", "The magnetic order is undecided, since the lowest states are too close to rank with confidence. DFT often gives a metal weak moments that the real one lacks, so this one's may not be real."]}, "run_times": {"this_property": ["Our DFT code, r²SCAN single point with Bader charges (13 atoms, 7×7×7 k-mesh, spin-polarised): 1.7 min on 4 vCPUs (AMD EPYC)."]}}